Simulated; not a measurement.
{"formula": "Ca5Mn3Cl16", "space_group": "Cm", "property": "orbital make-up of the electronic states", "method": {"name": "r²SCAN+U+rVV10 (U = 1.7 eV on Mn), with Löwdin's projections of the states", "program": "our DFT code", "known_error": "In our tests on eleven compounds of Cr to Ni, VASP's U, which acts on other orbitals than our DFT code's, gave the d states 1 to 9 points more of the valence edge, in one made the lowest empty state another band's, and moved the d states' centre up by up to 0.4 eV and the anion's p down by up to 0.6 in the five where those were compared, while another choice of orbitals often changes a share by 10 to 60% of itself."}, "notes": ["Our DFT code projects the states on free atoms' orbitals, made orthogonal by Löwdin's method, and our own script averages over energy, so counts and shares are approximate.", "A shell's centre is the mean energy of the middle 80% of its filled states, over all its element's atoms, and its marks are the means around their 10% and 90% points. Its count includes its share of the bonds, so a formally empty shell has one too.", "Energies are from the valence-band top, and states are counted down to −12 eV, or −17 for Cl 3p. A shell may have gaps between its marks, so its centre is a mean and needn't be a level. Weight in a distant band can pull a mark far out, and the centre too.", "The U lowers the filled states of the shell that it acts on and raises the empty ones, so these figures depend on its size.", "The shares of the highest filled and the lowest empty state are means over any states that are degenerate with them. Those within 0.3 eV can differ, since a flatter band nearby can outweigh that state.", "The rest of the states lies in shells that aren't named, such as most elements' outer s, or in no orbital, as between the atoms. Most metals' empty p shells aren't projected on, so their neighbours' counts and shares take in part of that weight.", "The empty d shell of Ca is projected on for the shares, and not for the counts.", "The d shell of Ca is wide enough to take in part of the neighbours' states, so its weight in the filled states can be too high.", "The remaining notes are on the crystal's structure and ground state.", "In our tests on five chlorides and bromides, the gap in r²SCAN with a U was up to 1.5 eV too narrow.", "r²SCAN+U+rVV10 can choose the wrong magnetic order, or give one to a crystal that really has none."], "caution": "The crystal's structure or ground state is in some doubt; see the notes after the results.", "values": {"filled_shells": {"Mn 3d": {"electrons_per_atom": 5.2, "centre_eV": -2.66, "lower_mark_eV": -3.8, "upper_mark_eV": -0.5}, "Cl 3p": {"electrons_per_atom": 5.7, "centre_eV": -2.07, "lower_mark_eV": -3.4, "upper_mark_eV": -1.1}}, "shares_within_0.3_eV_of_the_valence_band_top_percent": {"Cl 3p": 63, "Mn 3d": 34, "Ca 3d": 1, "the rest": 1}, "shares_within_0.3_eV_of_the_conduction_band_bottom_percent": {"Mn 3d": 79, "Ca 3d": 11, "Cl 3p": 2, "the rest": 8}, "shares_of_the_highest_filled_state_percent": {"Cl 3p": 65, "Mn 3d": 33, "Ca 3d": 1, "the rest": 1}, "shares_of_the_lowest_empty_state_percent": {"Mn 3d": 81, "Ca 3d": 6, "Cl 3p": 1, "the rest": 13}, "other_spins_edge_below_the_valence_band_top_eV": 0.09, "other_spins_edge_above_the_conduction_band_bottom_eV": 0.17, "top_and_bottom_have_opposite_spins": true}, "structure": {"cell": {"a": 13.392, "b": 7.713, "c": 12.263, "beta": 91.43}, "sites": [["Ca", "2a", 0, 0, 0], ["Ca", "2a", 0.1726, 0, 0.7364], ["Ca", "2a", 0.5043, 0, 0.2297], ["Ca", "4b", 0.4168, 0.2494, 0.5003], ["Mn", "2a", 0.6648, 0, 0.4994], ["Mn", "4b", 0.249, 0.2487, 0.0017], ["Cl", "2a", 0.1766, 0, 0.1164], ["Cl", "2a", 0.3252, 0, 0.8881], ["Cl", "2a", 0.3442, 0, 0.3672], ["Cl", "2a", 0.5115, 0, 0.6201], ["Cl", "2a", 0.6742, 0, 0.1122], ["Cl", "2a", 0.8211, 0, 0.3842], ["Cl", "2a", 0.8215, 0, 0.8894], ["Cl", "2a", 0.9944, 0, 0.63], ["Cl", "4b", 0.0842, 0.2681, 0.3775], ["Cl", "4b", 0.0956, 0.2401, 0.8779], ["Cl", "4b", 0.2474, 0.2636, 0.6176], ["Cl", "4b", 0.4069, 0.2567, 0.1203]], "relaxed_in": "r²SCAN+U+rVV10 (U = 1.7 eV on Mn)", "starting_structure": "a calculated one from the Alexandria database"}, "ground_state": {"method": "r²SCAN+U+rVV10", "program": "our DFT code", "energy_above_hull_meV_per_atom": 30, "magnetic_order": "ferrimagnetic", "kind_of_order_is_decided_in_this_method": false}, "notes_on_the_results": {"notes": ["The remaining notes are on the crystal's structure and ground state.", "The magnetic order is undecided, since the lowest states are too close to rank with confidence."]}, "run_times": {"this_property": ["Our DFT code, r²SCAN+U+rVV10 single point with density of states, 2 runs (24 atoms, 48 k-points, 405-point k-mesh for the density of states, spin-polarised): 8.4 to 11 min each on 16 vCPUs (Intel Xeon).", "Of these, the runs added for the analysis of the shells (methods run: r²SCAN+U+rVV10) used 2.2 vCPU-hours.", "Of these, the runs added for the analysis of the band edges (methods run: r²SCAN+U+rVV10) used 2.9 vCPU-hours.", "A calculation may also rest on runs that weren't added for it."]}}